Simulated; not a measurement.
{"formula": "BaSrFeO4", "space_group": "Cmcm", "property": "lattice thermal conductivity", "of": {"temperature_K": 300}, "method": {"name": "harmonic phonons by finite displacements in r²SCAN+U", "program": "Our DFT code for the forces and phonopy 4.13 for the interpolation, with our own scripts for the force constants and sums", "known_error": "In our tests of r²SCAN, 11 of 136 crystals with a measured structure had an imaginary mode, and in 7 crystals whose lowest mode was at 20i to 73i cm⁻¹, VASP's lay within 9 cm⁻¹ of it."}, "notes": ["The electrons are smeared by 0.15 eV, which weakens any anomaly that comes from the Fermi surface.", "r²SCAN can invent an imaginary mode in a magnetic metal: in our test it gave a stable ferromagnet (hcp Co) a large one, in two programs.", "The k-points can move a metal's low modes far: in our tests a denser mesh raised one by half in one metal, and made a large imaginary one real in another.", "The remaining notes are on the crystal's structure and ground state.", "r²SCAN+U can choose the wrong magnetic order, or give one to a crystal that really has none."], "caution": "Some of these results are doubtful; see the notes after them.", "structure": {"cell": {"a": 5.57, "b": 12.766, "c": 5.572}, "sites": [["Ba", "4c", 0, 0.1026, 0.25], ["Sr", "4c", 0, 0.3871, 0.25], ["Fe", "4c", 0, 0.7479, 0.25], ["O", "4c", 0, 0.5943, 0.25], ["O", "4c", 0, 0.8973, 0.25], ["O", "8d", 0.25, 0.25, 0]], "relaxed_in": "r²SCAN+U (U = 2.5 eV on Fe)", "starting_structure": "a calculated one from the Alexandria database"}, "values": {"conductivity_W_per_m_K": null}, "ground_state": {"method": "r²SCAN+U", "program": "our DFT code", "energy_above_hull_meV_per_atom": 18, "magnetic_order": "ferromagnetic", "kind_of_order_is_decided_in_this_method": false}, "notes_on_the_results": {"notes": ["No conductivity was calculated, since the Boltzmann equation needs every phonon to be real.", "The imaginary modes weren't calculated again with more k-points, although too few can make one where the bands are steep.", "There are imaginary modes at 3 of the 6 wavevectors that were calculated. The lowest calculated mode is 416i cm⁻¹ at Γ. It has 100% of its kinetic energy on O. O moves furthest. So the crystal, as calculated, would distort at 0 K.", "The remaining notes are on the crystal's structure and ground state.", "The magnetic order is undecided, since the lowest states are too close to rank with confidence.", "The crystal comes out as a metal with its U, which suits insulators: a U favours moments, and an order of charges or orbitals that would open a gap can be missed."]}, "run_times": {"this_property": ["Our DFT code, r²SCAN+U single point, 64 runs (spin-polarised): from 31 s (14 atoms, 256 k-points) to 1.7 min (28 atoms, 128 k-points) on 16 vCPUs (AMD EPYC), summing to 74 min.", "phonopy, phonon spectrum and thermal properties from given force constants (14 atoms): 2 s on 4 vCPUs (Intel Xeon).", "phonopy, phonon density of states from given force constants (14 atoms): 2 s on 4 vCPUs (Intel Xeon).", "Together these used 20 vCPU-hours."]}}